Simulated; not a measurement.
{"formula": "FeAlTiO5", "space_group": "Cmc2_1", "property": "refractive index and optical absorption", "method": {"name": "r²SCAN+U by independent particles, moved to HSE06's gap, without excitons, local fields, phonons or spin–orbit coupling", "program": "dft", "known_error": "We have no test on magnets, and in our tests on 54 other crystals with direct gaps over 1.2 eV, it missed the refractive index measured below the gap by 3% on average."}, "notes": ["In a magnet one shift for all transitions is crude, and those within an ion's own shell, which colour many such crystals, are missing.", "The onsets share the error of HSE06's gap. In our tests on 44 magnetic insulators of 3d metals, HSE06 missed the measured gap, mostly an edge of absorption, by 0.7 eV on average, and was usually too wide.", "The remaining notes are on the crystal's structure and ground state.", "In our tests on oxides, the gap in r²SCAN with a U missed measured ones by 0.5 eV on average, and was about as often too wide as too narrow.", "r²SCAN+U can choose the wrong magnetic order, or give one to a crystal that really has none."], "caution": "Some of these results are doubtful; see the notes after them.", "values": {"refractive_index_at_long_wavelengths": 2.07, "electronic_permittivity": 4.27, "refractive_index_at_589_nm": 2.13, "refractive_index_at_589_nm_by_polarisation": {"along a": 2.14, "along b": 2.18, "along c": 2.08}, "birefringence_at_long_wavelengths": 0.089, "birefringence_at_589_nm": 0.104, "abbe_number": 21, "onset_of_direct_absorption_at_1_per_μm_eV": 3.9, "onset_above_band_gap_eV": 0.21, "onset_of_direct_absorption_at_10_per_μm_eV": 4.28, "direct_absorption_at_589_nm_per_μm": 0, "efficiency_of_an_ideal_solar_cell_0.5_μm_thick_by_direct_absorption_percent": 0.1}, "structure": {"cell": {"a": 3.699, "b": 9.676, "c": 9.662}, "sites": [["Fe", "4a", 0, 0.1381, 0], ["Al", "4a", 0, 0.1886, 0.3215], ["Ti", "4a", 0, 0.1321, 0.6359], ["O", "4a", 0, 0.0482, 0.1908], ["O", "4a", 0, 0.0537, 0.4549], ["O", "4a", 0, 0.2558, 0.8159], ["O", "4a", 0, 0.3039, 0.4912], ["O", "4a", 0, 0.314, 0.1575]], "relaxed_in": "r²SCAN+U (U = 2.5 eV on Fe and 1.4 eV on Ti)", "starting_structure": "a calculated one from the Materials Project"}, "ground_state": {"method": "r²SCAN+U", "program": "dft", "energy_above_hull_meV_per_atom": 37, "magnetic_order": "antiferromagnetic"}, "notes_on_the_results": {"notes": ["Every transition is moved up by 1.01 eV, which makes the least direct gap 3.83 eV, as in HSE06. The band gap in HSE06 is 3.69 eV, and without phonons nothing is absorbed between the two.", "The transition across r²SCAN+U's least direct gap is weak: its Kane energy 2|p|²/m is 0.01 eV, as a mean over polarisations (0.00 along a, 0.00 along b and 0.03 along c). No transition at that point up to 3.0 eV higher has a mean Kane energy of 1 eV.", "Some polarisation reaches 1 per μm at 3.89 eV, and at 4.01 eV all of them do, a spread of 0.12 eV. By axis, it is first reached at 3.89 eV along a, 3.90 eV along b and 4.01 eV along c.", "Up to 11 eV, the mean ε₂, smoothed by 0.1 eV, has peaks of 5.9 at 5.8 eV and 5.3 at 8.3 eV.", "The order of its spins splits polarisations that the given structure makes alike, so the spread of the onsets is unsure, and the birefringence may owe something to that order."]}, "run_times": {"this_property": ["HSE06 single point with band energies (32 atoms, 24 k-points, bands at 7 k-points, spin-polarised): 2.1 min on 16 vCPUs (AMD EPYC).", "r²SCAN+U single point with independent-particle optics (32 atoms, 108 k-points, 122 empty bands, k·p interpolation between the k-points, spin-polarised): 51 min on 16 vCPUs (AMD EPYC).", "r²SCAN+U single point with independent-particle optics (32 atoms, 108 k-points, 1 k-point for the optics, 87 empty bands, spin-polarised): 15 s on one H100 GPU.", "Together these used 14 vCPU-hours and 15 s of an H100."]}}